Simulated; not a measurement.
{"formula": "C12H14Cl2I4N2Pb", "space_group": "P2_1/c", "property": "spin–orbit splittings at the band edges", "method": {"name": "r²SCAN with spin–orbit coupling", "program": "dft", "known_error": "In our tests on 11 semiconductors with no atom heavier than tellurium, r²SCAN's split-off energies were typically 5% under the measured ones (in Carrier and Wei, arXiv:cond-mat/0403409), while its gaps are usually too narrow, and its spin splittings have had only one test against measurement (Sakano et al., arXiv:1205.3005)."}, "notes": ["The bands, and so the gap, were made self-consistent with spin–orbit coupling, with no atom moved.", "The crystal has an inversion, which with time reversal keeps every level twofold, so no band's spins are split.", "The remaining notes are on the crystal's structure and ground state.", "Without spin–orbit coupling, the gap in r²SCAN+rVV10 of a halide of Tl or Pb is typically about 10% too narrow.", "With spin–orbit coupling a gap in r²SCAN+rVV10 is usually too narrow, so it needn't be nearer the real one than the gap without."], "caution": "The crystal's structure or ground state is in some doubt; see the notes after the results.", "structure": {"cell": {"a": 15.25, "b": 8.019, "c": 9.043, "beta": 99.7}, "sites": [["N", "4e", 0.1854, -0.0057, 0.4649], ["H", "4e", 0.1355, 0.0622, 0.5013], ["H", "4e", 0.1729, 0.6309, 0.9834], ["H", "4e", 0.1816, 0.0087, 0.3504], ["H", "4e", 0.2404, 0.5438, 0.2577], ["H", "4e", 0.3213, 0.1267, 0.3507], ["H", "4e", 0.3918, 0.0089, 0.8968], ["H", "4e", 0.4732, 0.1824, 0.4913], ["Pb", "2a", 0, 0, 0], ["C", "4e", 0.2735, 0.0378, 0.5469], ["C", "4e", 0.2913, 0.0059, 0.6996], ["C", "4e", 0.3369, 0.1027, 0.4702], ["C", "4e", 0.3761, 0.0358, 0.7779], ["C", "4e", 0.4218, 0.1335, 0.5484], ["C", "4e", 0.4406, 0.0973, 0.7006], ["I", "4e", 0.0401, 0.1692, 0.6961], ["I", "4e", 0.208, 0.5731, 0.5798], ["Cl", "4e", 0.4512, 0.6236, 0.7052]], "relaxed_in": "r²SCAN+rVV10", "starting_structure": "a measured one from the Crystallography Open Database"}, "values": {"r²SCAN_gap_without_the_coupling_eV": 2.56, "r²SCAN_gap_with_the_coupling_eV": 1.84, "valence_top_at": "Γ", "conduction_bottom_at": "Γ", "valence_spin_splitting_meV": 0, "valence_spin_splitting_coefficient_α_eV_Å": 0, "conduction_spin_splitting_meV": 0, "conduction_spin_splitting_coefficient_α_eV_Å": 0}, "ground_state": {"method": "r²SCAN+rVV10", "program": "dft", "energy_above_hull_meV_per_atom": 164, "magnetic_order": "none"}, "notes_on_the_results": {"notes": ["Without the coupling, neither edge is a threefold level that lies clear of the other bands, so no split-off energy is given.", "The remaining notes are on the crystal's structure and ground state.", "The ground state's band edges weren't searched for again with spin–orbit coupling, so its gap with that may be too wide."]}, "run_times": {"this_property": ["r²SCAN single point, 2 runs (70 atoms): 15 s (12 k-points) and 27 s (36 k-points) on 16 vCPUs (AMD EPYC).", "r²SCAN single point with band energies, 2 runs (70 atoms, 12 k-points): 16 s (bands at 14 k-points) and 40 s (bands at 63 k-points) on 16 vCPUs (AMD EPYC).", "r²SCAN+SOC single point with band energies (70 atoms, 12 k-points, with a search for the band edges over many further k-points): 41 s on 16 vCPUs (AMD EPYC).", "Together these used 37 vCPU-minutes."]}}